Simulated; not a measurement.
{"title": "The residual resistivity of Pd2Si (Fe2P type) with Pd on sites of Si, 3.2 for each 100 of all its sites, which is 10% of its Si sites", "composition, at.%": {"Si": 30.2, "Pd": 69.8}, "the perfect crystal": "Pd2Si (Fe2P type), P-62m (189)", "series": ["The residual resistivity of Pd2Si (Fe2P type) with Pd on sites of Si", "The residual resistivity of Pd2Si (Fe2P type) with defects, about 3 for each 100 of all the crystal's sites", "The residual resistivity of silicides with the other element on sites of Si, about 3 for each 100 of all the crystal's sites"], "method": "The Kubo–Greenwood formula, summed by our own script on the levels and velocities of plane-wave PAW DFT in VASP 6.6.1, in r²SCAN, PBEsol and LDA, all on structures that PBEsol relaxed at 400 eV on 2×2×2 k-points. Each method has one self-consistent run on each cell, on 8 other inequivalent k-points, at 400 eV, with a Gaussian smearing of 0.1 eV and the PBE PAW datasets Si and Pd. These cells have no spin, since PBEsol, begun with parallel moments, had kept none over 0.15 μB by the end of its relaxation, though its iterations can lose weak ones. A periodic cell conducts perfectly by itself, so each one's conductivity, as a mean over directions, was summed with an added scattering rate η of 0.1 to 0.5 eV (a Lorentzian's half width), and fitted to 1/(ρ + aη) + cη. The result is the cells' mean ρ, and the extrapolation is our own. The atoms are at rest, so it leaves out phonons, as well as grain boundaries, surfaces, spin–orbit coupling and localisation beyond the cell.", "structures found by": "Three supercells of different shapes each had 63 Si and 126 Pd sites. In each, 6 random Si atoms were replaced by Pd. Each cell was shaken and relaxed on the learned potential PET-MAD, and PBEsol then relaxed its atoms and its cell. The disorder is frozen in, and wasn't annealed. We didn't calculate whether the crystal would hold so much, or would hold it in this form, so a real film may instead have other defects, clusters or a second phase.", "our tests": "We compared about 680 of our results with about 3 defects for each 100 sites, in PBEsol, with the dilute limit by another method and program, which they needn't match exactly. In hosts with ample carriers, about 530 defects with no spin gave a median of 0.99 times that limit, with four fifths between 0.78 and 1.22 times, and all between 0.3 and 2.5. Another 70 weak scatterers, whose limit is under 5 µΩ·cm, gave 0.8 to 2.3 times, and 34 that were run with spin 0.2 to 1.9. In semimetals and other hosts with few carriers, 46 gave 0.1 to 3.3 times. That leaves out the cases that we call unresolved and ten whose guests lay in another place, and no larger amount was compared. The functionals share these errors, so their spread is no bound on them.", "lab check": "This method narrowly passed its lab check on crystals. r²SCAN (or PBEsol, for three with moments) was off by a factor of 1.32 on average, where our limit for passing is 1.35, against the measured residual resistivities of 21 crystals with 2 to 26% of vacancies or solutes. It gave 0.6 to 1.3 times the measured value, but 3.5 times for one nitride whose perfect crystal is unstable. It put in the right order all ten pairs that differ only in amount, and whose measured values differ by over 20%. None had interstitials or exchanged atoms, and none was of NiAl, TiN, Ru, Mo, Rh or Ir.", "doubts": ["Some of these results are doubtful; see the notes after them."], "results": {"r²SCAN": {"the residual resistivity, in µΩ·cm": 72.7, "the same from each cell alone, µΩ·cm": [82.1, 60.0, 75.9], "the same from η of 0.2 to 0.6 eV, µΩ·cm": 75.9, "the same for the perfect crystal, which should give zero, µΩ·cm": 3.5, "states at the Fermi level, per eV and atom": 0.31, "the perfect crystal's states there": 0.18}, "PBEsol": {"the residual resistivity, in µΩ·cm": 73.8, "the same from each cell alone, µΩ·cm": [82.8, 61.5, 77.1], "the same from η of 0.2 to 0.6 eV, µΩ·cm": 77.4, "the same for the perfect crystal, which should give zero, µΩ·cm": 4.0, "states at the Fermi level, per eV and atom": 0.33, "the perfect crystal's states there": 0.19}, "LDA": {"the residual resistivity, in µΩ·cm": 73.3, "the same from each cell alone, µΩ·cm": [82.4, 61.0, 76.6], "the same from η of 0.2 to 0.6 eV, µΩ·cm": 76.9, "the same for the perfect crystal, which should give zero, µΩ·cm": 4.0, "states at the Fermi level, per eV and atom": 0.33, "the perfect crystal's states there": 0.19}}, "the methods' range, as % of their mean": 2, "the resistivity over the number of defects for each 100 of all the sites, µΩ·cm": {"r²SCAN": 23, "PBEsol": 23, "LDA": 23}, "each element's rough share of the states at the Fermi level within the atoms' spheres, in r²SCAN, %": {"Si": 11, "Pd": 89}, "the relaxed cells, in PBEsol": {"density, g/cm³": 9.77, "the perfect crystal's density, g/cm³": 9.61, "swelling over the perfect crystal with as many sites, % by volume (unsure by 0.5 points or more)": 1.4, "the largest principal strain of any cell against the perfect crystal, at equal volumes, % (unsure by up to 2 points)": 1.3, "rms move of the atoms from their sites, Å": 0.28, "shortest and typical distance from an atom of the first element to the nearest of the second, Å": {"Si–Si": [3.05, 3.47], "Si–Pd": [2.28, 2.39], "Pd–Pd": [2.53, 2.76]}}, "the first cell": {"vectors, Å": [[-0.056, -11.197, 7.09], [-9.596, 5.529, 7.055], [-9.65, -5.616, -10.587]], "atoms, Å": [["Si", -12.93, -7.45, -0.05], ["Si", -12.87, -11.19, 1.77], ["Si", -12.93, -7.55, 3.57], ["Si", -9.75, -9.35, 2.15], ["Si", -12.74, -0.06, -1.74], ["Si", -15.98, -1.9, -0.04], ["Si", -12.91, -3.76, 0.18], ["Si", -6.41, -7.42, -3.37], ["Si", -12.87, -3.82, 3.58], ["Si", -6.44, -11.22, -1.78], ["Si", -6.44, -7.38, -0.03], ["Si", -12.81, -3.86, 7.09], ["Si", -6.58, -11.17, 1.87], ["Si", -6.42, -7.44, 3.5], ["Si", -3.23, -9.39, 3.45], ["Si", -9.68, -13.2, -0.2], ["Si", -6.37, -3.75, -6.65], ["Si", -9.62, -5.8, -5.24], ["Si", -9.62, -1.88, -3.6], ["Si", -6.46, -3.68, -3.48], ["Si", -9.69, -5.48, -1.72], ["Si", -9.61, -1.88, 0.22], ["Si", -6.49, -3.68, 0.04], ["Si", -9.66, -5.66, 1.86], ["Si", -9.66, -1.93, 3.65], ["Si", -6.39, -3.8, 3.74], ["Si", -9.65, -5.73, 5.31], ["Si", -9.62, -1.97, 7.3], ["Si", -6.38, -3.82, 6.86], ["Si", -9.61, -5.8, 8.81], ["Si", -16.13, -9.36, -0.06], ["Si", -9.65, -5.49, 12.44], ["Si", -12.79, -7.63, 7.16], ["Si", -9.53, -9.47, 5.86], ["Si", -12.79, -0.08, 1.83], ["Si", -12.75, 3.66, 3.61], ["Si", -9.59, 1.84, 3.38], ["Si", -12.82, -0.08, 5.37], ["Si", -3.25, -1.8, -0.07], ["Si", -9.66, 1.83, 6.97], ["Si", -3.37, -5.54, 1.79], ["Si", -3.23, -1.9, 3.58], ["Si", -9.62, -9.3, -7.62], ["Si", -12.79, -7.52, -3.53], ["Si", -13.07, -11.29, -1.77], ["Si", -6.44, -7.51, 7.08], ["Si", -3.35, -9.43, 7.17], ["Si", -6.43, -0.03, 1.82], ["Si", -6.47, -7.51, 10.76], ["Si", -12.86, -3.87, -6.96], ["Si", -6.47, -0.04, 5.35], ["Si", -16.02, -1.86, -3.63], ["Si", -12.81, -3.73, -3.57], ["Si", -15.85, -5.64, -1.82], ["Si", -10.15, -12.58, -4.73], ["Si", -16.11, -9.43, 3.63], ["Si", -9.61, -5.56, -8.81], ["Pd", -9.67, -9.32, -0.16], ["Pd", -8.06, -11.37, -0.1], ["Pd", -15.25, -7.09, 0.01], ["Pd", -12.25, -9.75, -0.09], ["Pd", -10.4, -11.64, 1.6], ["Pd", -14.13, -9.0, 1.85], ["Pd", -11.31, -7.66, 1.76], ["Pd", -8.51, -10.88, 3.42], ["Pd", -15.27, -7.17, 3.61], ["Pd", -11.79, -9.82, 3.51], ["Pd", -10.24, -0.47, -1.71], ["Pd", -13.95, -9.02, 5.34], ["Pd", -11.15, -7.8, 5.29], ["Pd", -16.7, -5.61, 1.92], ["Pd", -11.35, -5.5, 0.08], ["Pd", -8.82, -7.13, -7.1], ["Pd", -15.2, -4.21, 0.07], ["Pd", -13.59, -5.75, 1.81], ["Pd", -7.43, -8.56, -5.21], ["Pd", -14.15, -2.23, 1.83], ["Pd", -11.35, -5.61, 3.6], ["Pd", -8.82, -7.01, -3.34], ["Pd", -15.15, -4.23, 3.57], ["Pd", -13.53, -5.81, 5.36], ["Pd", -7.35, -8.84, -1.65], ["Pd", -4.55, -7.81, -1.68], ["Pd", -11.3, -5.73, 7.07], ["Pd", -8.79, -6.91, -0.01], ["Pd", -5.52, -9.84, 0.07], ["Pd", -3.82, -11.18, 1.81], ["Pd", -7.46, -8.81, 1.71], ["Pd", -4.76, -7.67, 1.7], ["Pd", -6.68, -11.32, 5.21], ["Pd", -11.27, -5.68, 10.64], ["Pd", -8.95, -7.31, 3.49], ["Pd", -5.53, -9.71, 3.44], ["Pd", -3.93, -11.21, 5.31], ["Pd", -7.34, -8.77, 5.27], ["Pd", -4.44, -7.99, 5.35], ["Pd", -14.47, -0.04, -0.01], ["Pd", -12.27, -12.8, -0.01], ["Pd", -8.77, -4.23, -6.91], ["Pd", -7.07, -5.71, -5.26], ["Pd", -10.96, -3.41, -5.34], ["Pd", -7.83, -13.34, 1.85], ["Pd", -4.93, -5.55, -3.46], ["Pd", -12.03, -1.51, -3.55], ["Pd", -8.82, -4.15, -3.64], ["Pd", -7.15, -5.35, -1.74], ["Pd", -10.93, -3.38, -1.76], ["Pd", -7.96, -2.36, -1.71], ["Pd", -4.97, -5.51, -0.04], ["Pd", -12.02, -1.57, 0.1], ["Pd", -8.84, -4.13, 0.17], ["Pd", -7.09, -5.6, 1.91], ["Pd", -10.91, -3.41, 1.91], ["Pd", -7.68, -2.22, 1.85], ["Pd", -4.86, -5.63, 3.73], ["Pd", -12.06, -1.58, 3.66], ["Pd", -8.77, -4.17, 3.62], ["Pd", -7.18, -5.79, 5.28], ["Pd", -10.89, -3.46, 5.39], ["Pd", -7.79, -2.2, 5.4], ["Pd", -4.88, -5.68, 6.89], ["Pd", -12.08, -1.59, 7.15], ["Pd", -8.74, -4.28, 7.07], ["Pd", -7.09, -5.86, 8.77], ["Pd", -10.91, -3.6, 8.74], ["Pd", -7.51, -2.4, 8.7], ["Pd", -9.59, -1.87, 10.72], ["Pd", -14.67, -11.22, 0.11], ["Pd", -2.52, -7.21, 3.2], ["Pd", -8.77, -4.32, 10.5], ["Pd", -16.8, -11.16, 1.91], ["Pd", -1.64, -9.06, 5.33], ["Pd", -17.08, -8.23, 1.78], ["Pd", -8.3, 0.14, 0.21], ["Pd", -5.55, -12.69, 0.22], ["Pd", -11.75, -9.86, 7.07], ["Pd", -10.35, -0.23, 1.95], ["Pd", -13.84, 2.08, 1.74], ["Pd", -11.01, -7.87, 8.94], ["Pd", -8.13, -0.03, 3.57], ["Pd", -5.54, -12.76, 3.37], ["Pd", -11.91, 1.38, 3.66], ["Pd", -10.29, -0.22, 5.44], ["Pd", -4.52, -3.31, -1.78], ["Pd", -10.9, 3.38, 5.35], ["Pd", -8.08, 0.0, 7.18], ["Pd", -5.58, -1.51, 0.09], ["Pd", -2.47, -4.05, 0.0], ["Pd", -10.41, -0.02, 8.67], ["Pd", -4.65, -3.45, 1.86], ["Pd", -1.34, -2.11, 1.68], ["Pd", -2.53, -5.76, 5.34], ["Pd", -17.71, -5.56, -0.51], ["Pd", -5.61, -1.52, 3.64], ["Pd", -2.32, -4.04, 3.39], ["Pd", -9.72, -10.29, -5.48], ["Pd", -4.31, -3.41, 5.32], ["Pd", -11.05, -7.85, -5.2], ["Pd", -9.43, -9.53, -3.03], ["Pd", -8.54, -12.13, -3.12], ["Pd", -15.15, -7.14, -3.59], ["Pd", -12.05, -9.72, -3.23], ["Pd", -10.53, -11.45, -1.55], ["Pd", -14.45, -9.17, -1.81], ["Pd", -11.16, -7.6, -1.71], ["Pd", -1.69, 0.04, 0.04], ["Pd", -8.89, -7.34, 7.04], ["Pd", -5.64, -9.81, 7.17], ["Pd", -3.89, -0.09, 1.86], ["Pd", -7.6, -8.92, 9.0], ["Pd", -4.76, -7.79, 8.88], ["Pd", -11.3, -5.72, -6.98], ["Pd", -8.82, -7.12, 10.73], ["Pd", -5.55, 1.41, 3.63], ["Pd", -13.5, -5.68, -5.29], ["Pd", -7.72, 2.13, 5.34], ["Pd", -14.17, -2.19, -5.26], ["Pd", -11.32, -5.56, -3.56], ["Pd", -8.78, 4.1, 7.03], ["Pd", -15.14, -4.17, -3.59], ["Pd", -13.46, -5.62, -1.77], ["Pd", -17.03, -3.22, -1.83], ["Pd", -14.07, -2.28, -1.73], ["Pd", -14.52, -11.21, 3.61], ["Pd", -12.02, -12.96, -3.19], ["Pd", -9.01, -15.09, -3.42], ["Pd", -16.71, -0.09, -1.8], ["Pd", -11.04, -14.77, -1.5], ["Pd", -7.33, -13.83, -1.47]]}, "notes_on_the_results": {"doubts": ["In our other runs, in r²SCAN, this crystal distorted easily beside a defect, so part of the value may come from the host's own distortion.", "In the relaxation up to 9 of a cell's atoms on sites moved by over 0.6 Å, so many of its defects may have changed their form, and the name says only how they began."]}, "run_times": ["relaxations with the learned potential PET-MAD, and not DFT, 4 runs (189 atoms): 47 to 1,137 s each on 4 vCPUs (AMD EPYC).", "PBEsol test for moments, in VASP, 4 runs (189 atoms): 1,577 to 1,848 s each on 32 vCPUs (AMD EPYC).", "PBEsol relaxation, in VASP, 6 runs (189 atoms): 783 to 5,097 s each on 32 vCPUs (AMD EPYC, Intel Xeon).", "r²SCAN single point with optical matrix elements, in VASP, 6 runs (189 atoms): 1,755 to 2,352 s each on 32 vCPUs (AMD EPYC).", "PBEsol single point with optical matrix elements, in VASP, 6 runs (189 atoms): 1,007 to 2,693 s each on 32 vCPUs (AMD EPYC, Intel Xeon).", "LDA single point with optical matrix elements, in VASP, 6 runs (189 atoms): 772 to 1,830 s each on 32 vCPUs (AMD EPYC, Intel Xeon)."]}